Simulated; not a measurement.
{"formula": "Mn2Fe2NiIrAl2", "space_group": "P-4m2", "property": "magnetic ground state among collinear orders", "method": {"name": "r²SCAN", "program": "dft", "known_error": "On metals of V to Ni other than oxides and halides in our tests, it told rightly whether a magnet has a net moment or is an antiferromagnet in 82 of 96, made strong magnets' net moments 14% too large on average, and gave moments to 13 of 22 that have no magnetic order. Its competing phases and elements may have used any of our builds. Put on one zero, their energies agreed within 0.13 meV per atom in nine of ten, but about one magnetic run in fifty ended in another state."}, "notes": ["The moments are spins alone, and a site's is that within a sphere whose radius is about 0.4 of its atom's shortest bond.", "A label such as Fe1 counts that element's sites, in the structure's order.", "The values with spin–orbit coupling rest on a further run, with no atom moved and the spins started along c. All the others leave it out.", "r²SCAN puts the magnetic metals Cr, Fe and Co too low in energy beside many of their compounds, so one that has been made can seem unstable, most of all where that element is among its competing phases.", "Plain r²SCAN's moments in the antiferromagnetic metals that we tested were about right where the measured ones are large, but 1 to 2 μB too high where those are about 2 μB or less. Plain r²SCAN also gives moments, small or large, to many metals that have no magnetic order."], "caution": "Some of these results are doubtful; see the notes after them.", "structure": {"cell": {"a": 4.066, "c": 6.069}, "sites": [["Mn", "2g", 0, 0.5, 0.2336], ["Fe", "1a", 0, 0, 0], ["Fe", "1c", 0.5, 0.5, 0.5], ["Ni", "1b", 0.5, 0.5, 0], ["Ir", "1d", 0, 0, 0.5], ["Al", "2g", 0, 0.5, 0.7671]], "relaxed_in": "r²SCAN", "starting_structure": "a calculated one from the Open Quantum Materials Database"}, "values": {"magnetic_order": "antiferromagnetic", "kind_of_order_is_decided_in_this_method": true, "net_moment_μB_per_formula_unit": 0.0, "site_moments_μB": {"Mn": [3.33, -3.33, 3.27, -3.27], "Fe1": [1.34, -1.34], "Fe2": [2.67, -2.67], "Ni": [0.59, -0.59], "Ir": [0.08, -0.08], "Al": [0.08, -0.08, 0.03, -0.03]}, "with_spin_orbit": {"sizes_of_spin_moments_μB": {"Mn": 3.29, "Fe": {"from": 1.36, "to": 2.67}, "Ni": 0.59}}, "without_it_on_the_same_k_points": {"sizes_of_spin_moments_μB": {"Mn": 3.3, "Fe": {"from": 1.34, "to": 2.67}, "Ni": 0.59}}, "list_of_orders": [{"order": "the ground state's order (spins opposed in none of the Fe1–Mn pairs at 2.48 Å and half of the Fe2–Mn pairs at 2.60 Å)", "energy_meV_per_magnetic_atom": -48}, {"order": "spins opposed in none of the Fe1–Mn pairs at 2.48 Å and all of the Fe2–Mn pairs at 2.60 Å", "energy_meV_per_magnetic_atom": -33}, {"order": "spins opposed in half of the Fe1–Mn pairs at 2.48 Å and half of the Fe2–Mn pairs at 2.60 Å", "energy_meV_per_magnetic_atom": -12.5}, {"order": "parallel spins", "energy_meV_per_magnetic_atom": 0}, {"order": "spins opposed in all of the Fe1–Mn pairs at 2.48 Å and none of the Fe2–Mn pairs at 2.60 Å", "energy_meV_per_magnetic_atom": 20}, {"order": "Fe opposed to Mn (spins opposed in all of the Fe1–Mn pairs at 2.48 Å and all of the Fe2–Mn pairs at 2.60 Å)", "energy_meV_per_magnetic_atom": 53}]}, "ground_state": {"method": "r²SCAN", "program": "dft", "energy_above_hull_meV_per_atom": 95}, "notes_on_the_results": {"notes": ["By their coarse meshes of k-points, the list's energies can be several meV off.", "Spins are parallel out to 2.48 Å, and opposed in half of the Fe2–Mn pairs at 2.60 Å and in none of the Fe1–Ni pairs at 2.88 Å.", "This is the lowest state found from 26 collinear starts. The list's distances and energies, per Mn or Fe or Ni atom, are from rougher runs with fewer k-points, on one structure close to the final one. With the two compared states relaxed and with the full k-points, this state lies 43 meV per Mn or Fe or Ni atom below parallel spins. The list leaves out further states, from −0.6 up.", "Parallel spins gain 5.5 meV per Mn or Fe or Ni atom when they are relaxed from the opposed order's symmetrised structure and larger moments. The comparison of the orders is with that state.", "In its magnetic order, a distortion strains the crystal by up to 0.4% and shifts atoms by up to 0.03 Å, which is averaged out in the structure that is given."]}}